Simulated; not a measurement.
{"material": "amorphous Si₀.₇P₀.₃O₂.₁₅ on 4H-SiC", "family": "amorphous insulators on GaN and silicon carbide", "design": {"channel": "4H-SiC", "host": "Si", "guest": "P", "share": 0.3, "nitrogen": 0}, "what": "one cell of amorphous Si₀.₇P₀.₃O₂.₁₅", "formula": "O73P10Si24", "method": "Quenched from the melt with the learned potential PET-MAD, which also gave the vibrations, and relaxed with its cell in r²SCAN (our DFT code). The gap with vibrations is from one snapshot, so its difference from the gap at rest is noisy. A gap is at Γ. It passes over one filled level for every 20 anions, and up to as many empty ones that are spread over fewer than ten atoms. The optical permittivity is from r²SCAN in VASP.", "check_against_measurements": {"summary": "Barriers for holes were compared with 18 photoemission values from three groups, mostly of simple oxides on GaN. A change of insulator within one group's values was 0.63 eV off, against 1.03 eV for predicting no change, but among the metal oxides alone it was hardly better than predicting no change. Barriers for electrons failed the same check (1.6 eV off, no better than no change), and oxynitrides, the interface's own dipole and the other properties are unchecked.", "properties": {"barrier for holes": {"bar": "missed, with an error in a change of 0.63 eV, where 0.5 was allowed and predicting no change gives 1.03", "least_change_taken_as_resolved": "0.65 eV"}}, "failed": {"barrier for electrons": "an error in a change of 1.63 eV, against a bar of 0.50 and 1.60 for predicting no change"}}, "known_limit": "Against 12 measured cases on GaN and SiC, ten of this method's conduction edges were within about 0.8 eV, as often high as low. MgO's was about 3 eV too low, and that of an oxide of Al and Ti 1.5 eV too high. So a change in the barrier for electrons between insulators was no better than predicting none.", "caveats": ["By our own rule, a cell is partly crystallised if its cations' strongest Bragg peak is over half a perfect crystal's. Glassy ones have 0.15 to 0.4 of it, and some lie between.", "The hybrid's gaps of these glasses can miss those of real films by about 2 eV either way. Silica's is 9.9 eV against a measured 8.9 (Afanas'ev and Stesmans, 2000), and MgO's barriers on GaN are 2.3 eV for holes and 0.1 for electrons, against a measured 1.2 and 2.8 (Supardan and colleagues, 2019)."], "quench_ps": 13.8, "partly_crystallised": false, "density_g_cm3": 1.923, "optical_permittivity_zz": 1.952, "gap_ev": {"r2scan": 5.612, "hse06": 6.71, "dielectric_dependent_pbe0": 10.198, "dielectric_dependent_pbe0_with_vibrations": 9.438}, "cations": {"P": {"anions_around": 4.0, "median_bond_angstrom": 1.564}, "Si": {"anions_around": 4.0, "median_bond_angstrom": 1.617}}, "largest_force_left_ev_angstrom": 0.045, "structure_from_learned_potential": {"lattice_angstrom": [[12.295, 0.0, 0.0], [0.0, 12.295, 0.0], [0.0, 0.0, 12.295]], "sites_fractional": [["O", 0.0108, 0.9964, 0.7683], ["O", 0.7595, 0.3836, 0.6855], ["O", 0.6633, 0.8667, 0.0883], ["O", 0.5104, 0.0859, 0.0109], ["O", 0.3875, 0.4975, 0.766], ["O", 0.6394, 0.0022, 0.8647], ["Si", 0.1457, 0.2434, 0.7824], ["Si", 0.707, 0.7453, 0.3209], ["Si", 0.6827, 0.1308, 0.2732], ["Si", 0.7779, 0.5541, 0.0836], ["P", 0.252, 0.9099, 0.6039], ["P", 0.488, 0.8257, 0.3787], ["Si", 0.5067, 0.7525, 0.917], ["O", 0.139, 0.2585, 0.6529], ["O", 0.8414, 0.5343, 0.8119], ["O", 0.9965, 0.9723, 0.5512], ["Si", 0.7773, 0.3222, 0.4105], ["O", 0.4062, 0.6735, 0.8871], ["O", 0.2391, 0.1576, 0.8184], ["Si", 0.3378, 0.104, 0.7499], ["O", 0.6091, 0.0659, 0.3602], ["O", 0.2846, 0.0141, 0.6689], ["O", 0.9981, 0.0376, 0.9685], ["P", 0.9191, 0.4741, 0.8964], ["O", 0.828, 0.5553, 0.202], ["O", 0.9308, 0.8172, 0.6784], ["O", 0.7164, 0.1421, 0.0004], ["O", 0.0015, 0.7992, 0.433], ["O", 0.77, 0.0469, 0.2224], ["O", 0.8191, 0.9464, 0.9737], ["Si", 0.3818, 0.5427, 0.8912], ["Si", 0.5893, 0.4229, 0.9794], ["O", 0.6548, 0.4305, 0.8655], ["Si", 0.5978, 0.1775, 0.05], ["O", 0.5499, 0.7041, 0.0334], ["O", 0.4717, 0.4828, 0.9661], ["O", 0.9172, 0.978, 0.363], ["O", 0.4011, 0.1276, 0.3906], ["Si", 0.8282, 0.5387, 0.3326], ["O", 0.9329, 0.9436, 0.1441], ["O", 0.7766, 0.1802, 0.6536], ["O", 0.3364, 0.616, 0.5947], ["O", 0.2571, 0.241, 0.4737], ["Si", 0.2972, 0.5167, 0.6699], ["O", 0.0341, 0.1845, 0.8306], ["O", 0.4532, 0.2906, 0.499], ["O", 0.6118, 0.7929, 0.4002], ["O", 0.6034, 0.7417, 0.8267], ["P", 0.8105, 0.8539, 0.6431], ["O", 0.774, 0.9473, 0.7057], ["O", 0.7383, 0.7512, 0.6507], ["P", 0.936, 0.9264, 0.0184], ["O", 0.7484, 0.6798, 0.0459], ["O", 0.0962, 0.3909, 0.4852], ["Si", 0.5043, 0.058, 0.4366], ["O", 0.6694, 0.4804, 0.0682], ["O", 0.6575, 0.5703, 0.7068], ["O", 0.5663, 0.2974, 0.0078], ["O", 0.4212, 0.7407, 0.4472], ["O", 0.5312, 0.1022, 0.5577], ["O", 0.2557, 0.5248, 0.931], ["Si", 0.8495, 0.9492, 0.2499], ["O", 0.85, 0.1022, 0.8448], ["O", 0.7708, 0.6491, 0.3808], ["O", 0.1473, 0.8678, 0.67], ["O", 0.1587, 0.3567, 0.8445], ["O", 0.9912, 0.8295, 0.9807], ["Si", 0.7499, 0.0465, 0.9181], ["Si", 0.4058, 0.724, 0.5775], ["Si", 0.514, 0.0018, 0.9098], ["Si", 0.1566, 0.4884, 0.8505], ["O", 0.9463, 0.5132, 0.382], ["O", 0.4741, 0.8782, 0.9302], ["P", 0.9718, 0.0811, 0.8511], ["Si", 0.999, 0.3877, 0.3922], ["O", 0.751, 0.2255, 0.328], ["P", 0.3674, 0.2515, 0.4082], ["O", 0.8792, 0.5177, 0.0077], ["P", 0.6517, 0.7487, 0.0955], ["O", 0.7467, 0.4378, 0.3568], ["O", 0.4573, 0.8353, 0.2653], ["O", 0.6924, 0.3078, 0.5122], ["P", 0.7127, 0.2773, 0.6336], ["O", 0.3665, 0.3188, 0.3119], ["O", 0.9165, 0.3563, 0.8837], ["Si", 0.7269, 0.479, 0.7691], ["O", 0.0347, 0.5286, 0.8851], ["O", 0.6419, 0.6996, 0.213], ["O", 0.4299, 0.0478, 0.8206], ["O", 0.8994, 0.3198, 0.4551], ["O", 0.0274, 0.3359, 0.2797], ["O", 0.4753, 0.9302, 0.4516], ["O", 0.2342, 0.9263, 0.4886], ["Si", 0.4921, 0.2192, 0.6036], ["O", 0.341, 0.8245, 0.6368], ["O", 0.5249, 0.7194, 0.6308], ["O", 0.6056, 0.1786, 0.1796], ["Si", 0.6288, 0.6974, 0.7058], ["Si", 0.1886, 0.3274, 0.5493], ["P", 0.9431, 0.8984, 0.4587], ["O", 0.8242, 0.8745, 0.515], ["O", 0.7917, 0.8359, 0.2782], ["O", 0.5893, 0.2746, 0.6744], ["O", 0.1828, 0.5421, 0.7327], ["O", 0.3894, 0.2036, 0.6827], ["O", 0.2791, 0.4109, 0.5969], ["Si", 0.024, 0.9116, 0.6666]]}, "structure_after_r2scan": {"lattice_angstrom": [[11.958, -0.032, -0.004], [-0.032, 12.469, 0.247], [-0.004, 0.247, 12.467]], "sites_fractional": [["O", 0.0038, 0.009, 0.7604], ["O", 0.7397, 0.4092, 0.6579], ["O", 0.6533, 0.8629, 0.0819], ["O", 0.4955, 0.0812, 0.0058], ["O", 0.3909, 0.5042, 0.7588], ["O", 0.6301, 0.9926, 0.8705], ["Si", 0.1407, 0.2395, 0.7743], ["Si", 0.7049, 0.7485, 0.3176], ["Si", 0.6797, 0.1334, 0.2729], ["Si", 0.7751, 0.5527, 0.083], ["P", 0.2505, 0.9167, 0.5989], ["P", 0.4864, 0.8332, 0.3829], ["Si", 0.4964, 0.7506, 0.922], ["O", 0.1375, 0.2642, 0.6475], ["O", 0.8496, 0.509, 0.8118], ["O", 0.9924, 0.9769, 0.546], ["Si", 0.7822, 0.3199, 0.4001], ["O", 0.4008, 0.668, 0.8863], ["O", 0.2274, 0.1438, 0.8044], ["Si", 0.3355, 0.0982, 0.7442], ["O", 0.6191, 0.0711, 0.3727], ["O", 0.2924, 0.0229, 0.6484], ["O", 0.9966, 0.0402, 0.9599], ["P", 0.9174, 0.4623, 0.9131], ["O", 0.8153, 0.5449, 0.2035], ["O", 0.9202, 0.8332, 0.6841], ["O", 0.7088, 0.1274, 0.0068], ["O", 0.0124, 0.8003, 0.4449], ["O", 0.7731, 0.0529, 0.2288], ["O", 0.8191, 0.9392, 0.9761], ["Si", 0.3847, 0.538, 0.8842], ["Si", 0.5944, 0.4097, 0.9714], ["O", 0.6597, 0.405, 0.8575], ["Si", 0.587, 0.1657, 0.0511], ["O", 0.54, 0.6985, 0.0375], ["O", 0.48, 0.4764, 0.9525], ["O", 0.9254, 0.9715, 0.3579], ["O", 0.4079, 0.1332, 0.4023], ["Si", 0.8245, 0.5388, 0.3337], ["O", 0.9354, 0.9527, 0.1415], ["O", 0.8313, 0.2262, 0.6757], ["O", 0.3196, 0.6255, 0.5953], ["O", 0.2673, 0.2507, 0.4785], ["Si", 0.2931, 0.5189, 0.6677], ["O", 0.0196, 0.1915, 0.8222], ["O", 0.4711, 0.286, 0.5111], ["O", 0.6129, 0.7961, 0.3996], ["O", 0.5954, 0.7536, 0.8314], ["P", 0.7995, 0.8629, 0.6351], ["O", 0.753, 0.9608, 0.6756], ["O", 0.7306, 0.7588, 0.6552], ["P", 0.9411, 0.9296, 0.0194], ["O", 0.7424, 0.679, 0.0525], ["O", 0.0991, 0.3966, 0.4789], ["Si", 0.5107, 0.0586, 0.4469], ["O", 0.6731, 0.4727, 0.0549], ["O", 0.6574, 0.5802, 0.7354], ["O", 0.5649, 0.2883, 0.0109], ["O", 0.4184, 0.7477, 0.4522], ["O", 0.5365, 0.0922, 0.5683], ["O", 0.2599, 0.5085, 0.9275], ["Si", 0.8526, 0.9526, 0.2476], ["O", 0.8352, 0.0941, 0.843], ["O", 0.7718, 0.6514, 0.3742], ["O", 0.1453, 0.8831, 0.6734], ["O", 0.1647, 0.3432, 0.8413], ["O", 0.0028, 0.8357, 0.9904], ["Si", 0.7413, 0.0366, 0.9255], ["Si", 0.3985, 0.7282, 0.5803], ["Si", 0.5006, 0.9925, 0.9142], ["Si", 0.1589, 0.4719, 0.8509], ["O", 0.9475, 0.5159, 0.377], ["O", 0.4582, 0.8713, 0.9419], ["P", 0.962, 0.0854, 0.8453], ["Si", 0.0149, 0.3968, 0.3714], ["O", 0.736, 0.242, 0.3098], ["P", 0.3832, 0.2569, 0.419], ["O", 0.8806, 0.5344, 0.0054], ["P", 0.643, 0.7466, 0.0968], ["O", 0.7413, 0.4413, 0.373], ["O", 0.4525, 0.8503, 0.272], ["O", 0.7151, 0.2809, 0.5107], ["P", 0.7364, 0.286, 0.6332], ["O", 0.3939, 0.3266, 0.3241], ["O", 0.9042, 0.3471, 0.9314], ["Si", 0.7266, 0.4743, 0.7674], ["O", 0.0378, 0.5074, 0.893], ["O", 0.6328, 0.7038, 0.216], ["O", 0.416, 0.0295, 0.8201], ["O", 0.9128, 0.3131, 0.4191], ["O", 0.0641, 0.3697, 0.263], ["O", 0.4787, 0.9324, 0.4568], ["O", 0.2276, 0.9264, 0.485], ["Si", 0.5086, 0.2089, 0.6132], ["O", 0.3389, 0.8306, 0.636], ["O", 0.5172, 0.714, 0.6388], ["O", 0.5899, 0.1583, 0.1795], ["Si", 0.6227, 0.7029, 0.7173], ["Si", 0.192, 0.3353, 0.5458], ["P", 0.9478, 0.8965, 0.4585], ["O", 0.8234, 0.8688, 0.5083], ["O", 0.7904, 0.8397, 0.2707], ["O", 0.6162, 0.2522, 0.6782], ["O", 0.1764, 0.5303, 0.7333], ["O", 0.404, 0.2, 0.6945], ["O", 0.2842, 0.4167, 0.5948], ["Si", 0.0179, 0.9241, 0.6657]]}, "run_times": ["r²SCAN and HSE06 on the channel's crystal in our DFT code (8 atoms): 8 s on 16 vCPUs (Intel Xeon).", "melt, quench and vibrations of the glass with PET-MAD, 6 runs (107 atoms): 1,689 to 2,292 s each on 4 vCPUs (AMD EPYC).", "r²SCAN relaxation of the glass in our DFT code, 6 runs (107 atoms): 137 to 376 s each on 16 vCPUs (AMD EPYC).", "levels of the glass in our DFT code, once with HSE06 and twice with dielectric-dependent PBE0, 6 runs (107 atoms): 205 to 397 s each on 16 vCPUs (AMD EPYC, Intel Xeon).", "melt and quench of the insulator on the channel with PET-MAD, 10 runs (284 atoms): 713 to 10,045 s each on 16 vCPUs (AMD EPYC, Intel Xeon).", "r²SCAN relaxation of the stack in our DFT code, 10 runs (380 atoms): 140 to 341 s each on 16 vCPUs (AMD EPYC, Intel Xeon)."]}